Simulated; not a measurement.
{"formula": "Sc3Ni2Al4", "space_group": "P-6", "property": "relaxed structure and formation energy", "method": {"name": "r²SCAN", "program": "dft", "known_error": "On alloys and other crystals with few anions or none in our tests, it missed measured formation enthalpies by 0.05 eV per atom and volumes by 1.5% on average. Its competing phases and elements may have used any of our builds. Put on one zero, their energies agreed within 0.13 meV per atom in nine of ten, but about one magnetic run in fifty ended in another state."}, "notes": ["A learned potential took the relaxation's first steps, and DFT finished it. No distortion of lower symmetry was looked for, except any that an order of spins or orbitals brings, so the crystal may be unstable against one.", "The hull is built from a list of measured and predicted phases of these elements, in the same method. Most of those were relaxed by a learned potential and then loosely by DFT, which in a few left the potential's cell as it was.", "In our tests the cohesive energies of 22 transition metals missed by 0.4 eV per atom on average, and a compound carries its elements' errors in proportion.", "The states at the Fermi level are averaged over about 0.1 eV.", "A label such as Ni1 counts that element's sites, in the structure's order.", "The formation energy is relative to hcp Sc (ferromagnetic in r²SCAN, unlike the real metal; the moments lower that metal by about 40 meV per Sc atom), ferromagnetic fcc Ni and fcc Al.", "Our list of phases has no other structure of this formula, so none was compared."], "values": {"formation_energy_eV_per_atom": -0.628, "energy_above_hull_meV_per_atom": 12, "cohesive_energy_eV_per_atom": 4.6, "band_gap_eV": 0.0, "states_at_fermi_level_per_eV_per_atom": 0.3, "unenhanced_sommerfeld_coefficient_mJ_per_K2_per_mol_of_atoms": 0.7, "density_g_per_cm3": 4.01, "volume_Å3_per_atom": 16.56, "magnetic_order": "none", "dimensions_of_bonding": 3, "is_polar": false, "nearest_neighbours_Å": {"Ni–Al": 2.45, "Sc–Ni": 2.63, "Al–Al": 2.71}, "neighbours": {"Sc": "3 Ni (2 at 2.63 and 1 at 2.86 Å), 8 Al at 2.88 to 3.10 Å and 4 Sc (2 at 3.41 and 2 at 3.47 Å)", "Ni1": "6 Al at 2.45 Å and 3 Sc at 2.86 Å", "Ni2": "6 Sc at 2.63 Å and 3 Al at 2.74 Å", "Al1": "3 Al at 2.71 Å and 6 Sc at 2.88 Å", "Al2": "3 Ni (2 at 2.45 and 1 at 2.74 Å), 3 Al (1 at 2.71 and 2 at 3.04 Å) and 6 Sc (2 at 2.96, 2 at 3.02 and 2 at 3.10 Å)"}, "shortest_distances_of_other_pairs_Å": {"Ni–Ni": 3.41}, "lowest_mixture_of_other_formulas": [{"formula": "ScNiAl2", "space_group": "Cmcm", "share_of_atoms": 0.571, "formation_energy_eV_per_atom": -0.686, "structure_is_from": "the Materials Project"}, {"formula": "Sc11Ni4Al9", "space_group": "Cmmm", "share_of_atoms": 0.381, "formation_energy_eV_per_atom": -0.569, "structure_is_from": "Alexandria"}, {"formula": "ScNiAl", "space_group": "Pnma", "share_of_atoms": 0.048, "formation_energy_eV_per_atom": -0.648, "structure_is_from": "our own calculations"}], "energy_above_that_mixture_meV_per_atom": 12}, "structure": {"cell": {"a": 7.101, "c": 3.412}, "sites": [["Sc", "3j", 0.0274, 0.4161, 0], ["Ni", "1a", 0, 0, 0], ["Ni", "1d", "1/3", "2/3", 0.5], ["Al", "1f", "2/3", "1/3", 0.5], ["Al", "3k", 0.2482, 0.2454, 0.5]], "relaxed_in": "r²SCAN", "before_relaxation": {"source": "a calculated one, made by putting other elements into a structure from the Materials Project or the Crystallography Open Database and relaxing it with the learned potential PET-OMat", "space_group": "P-6", "cell": {"a": 7.099, "c": 3.454}, "sites": [["Sc", "3j", 0.0253, 0.4157, 0], ["Ni", "1a", 0, 0, 0], ["Ni", "1d", "1/3", "2/3", 0.5], ["Al", "1f", "2/3", "1/3", 0.5], ["Al", "3k", 0.2489, 0.2485, 0.5]]}}, "notes_on_the_results": {"notes": ["No lower state came from starting with parallel spins."]}, "run_times": {"relaxation_and_ground_state": ["r²SCAN single point, 5 runs (9 atoms): from 9 s (250 k-points, light settings) to 19 s (735 k-points) on 4 vCPUs (AMD EPYC), summing to 69 s.", "r²SCAN relaxation (9 atoms, 297 k-points, 5 steps): 9 s on 16 vCPUs (AMD EPYC).", "r²SCAN single point with band energies (9 atoms, 432 k-points, bands at 204 k-points): 9 s on 16 vCPUs (AMD EPYC).", "Together these used 9.4 vCPU-minutes."]}}